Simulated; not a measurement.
{"film": "densified amorphous SiO₂", "guest": "Cu", "charge": "+1", "method": "Plane-wave PAW DFT in our DFT code, at Γ, in fixed periodic cells with one added atom of the guest. Many starts were proposed by a learned potential, and r²SCAN found every structure here, with a cutoff of 330 eV, coarse grids and a held total spin. Energies are single points at those structures, with a free spin and the program's search for lower electronic states, in r²SCAN, r²SCAN+rVV10 and PBEsol at 570 eV, and in HSE06 and DD-PBE0 at 510 eV. (The cutoffs are smooth, and the program's warnings quote their upper ends, 10% higher.) Another method may prefer another site, spin or path than r²SCAN's. DD-PBE0 is PBE0 with 1/ε∞ of exact exchange, here 0.43. A full shell with a wide gap was tested for a magnetic state only in r²SCAN. There is no spin–orbit coupling, and no thermal or zero-point term. A cell's highest filled and lowest empty Kohn–Sham levels are given where they lie at the guest, shifted for its images, which can put them outside the gap.", "cells": "The film is modelled by 5 periodic cells, with no surface, which were chosen from 12 for a low energy and a wide gap. Each was built from chosen groups, with no dangling bond, by Wooten, Winer and Weaire's bond switching on our own rough springs, at a chosen 2.7 g/cm³, so its chemistry is assumed, and a deposited film has more defects. The learned potential PET-MAD-S 1.6 then relaxed each, with or without a brief anneal, and kept whichever of 40 or more local disturbances lowered it, and r²SCAN+rVV10 relaxed it to zero stress. This record uses 2 of them.", "check_against_measurements": "This film and charge haven't been checked. In the method's main check, which it missed, singly charged ions' barriers in SiO₂ and As₂Se₃ were about a quarter too low. Six looser comparisons were from 56% too low to 31% too high, and four disputed or doubtful measurements were missed by factors of 2 to 9.", "known_errors": "Cells' barriers scatter by a median 21% of their mean. A missed chain leaves a barrier too high, and a missed site too low. Searched twice as hard from another seed, 11 barriers under 2.8 eV moved by a mean of 7% (37% at worst). Higher ones are usually too high: 11 moved by a mean of 12% (39% at worst), mostly downwards. The RPA, at r²SCAN's structures, differed from 113 full shells' barriers by a mean of 4%, and VASP's r²SCAN from 14 barriers by 1%. In cells four times as large, 9 barriers at charge +1 moved by a mean of 1.4%, and 3 other saddles weren't found again. Real films have rarer and deeper traps, and other defects, than a few small cells do.", "film_alone": {"atoms_in_a_cell": {"Si": 40, "O": 80}, "density_g_per_cm3": 2.57, "r²SCAN_permittivity_at_Γ_as_a_median_of_three_cells": {"static": 4.32, "optical": 2.33}, "gap_at_Γ_eV": {"r²SCAN": 6.37, "r²SCAN+rVV10": 6.26, "PBEsol": 5.62, "HSE06": 7.54, "DD-PBE0": 10.23}}, "definitions": "A cell's barrier is the highest top on the lowest chain of hops found that takes the guest from its lowest site to a site at least 10 Å away, and counts from the lowest site. The search, in r²SCAN, pulled the guest from the low sites in many directions, ran elastic bands between some of them, converged the saddles that mattered, and relaxed to both sides of each. The other methods were run only at the first site and r²SCAN's one or two highest tops, so they can miss their own highest. It's that atom's own barrier, with no field and no other defect. The charge is the whole cell's, and the barrier has no correction for its images. The film's strain energy is that of its atoms as they stand, with the guest taken away, over the untouched film. Its lasting change compares the last site with the first, each emptied and relaxed. Two of the film's atoms count as bonded up to 0.33 Å over their covalent radii's sum, unless both are Si, Ge, B or P and they share two or more N, O or C neighbours. A bond is listed as broken or made only if their distance also changes by over 0.5 Å, and a metal's contacts with metals, Si or Ge aren't listed.", "this_charge's_mean_energy_over_the_stablest_at_mid-gap_eV": {"r²SCAN": 0.0, "HSE06": 0.0}, "mean_barrier_eV": {"r²SCAN": 0.68, "r²SCAN+rVV10": 0.71, "PBEsol": 0.7, "HSE06": 0.57, "DD-PBE0": 0.57}, "methods_spread_percent_of_r²SCAN's": 21, "methods_agree_on_the_cells'_order": false, "rates": {"about": "log₁₀ of the rate a second of such a move, from each method's mean barrier, with an assumed prefactor of 10¹³ a second, no field, and the film and the charge unchanged. An error of 0.2 eV is 1.5 powers of ten at 400 °C.", "100 °C": {"r²SCAN": 3.8, "r²SCAN+rVV10": 3.4, "PBEsol": 3.5, "HSE06": 5.3, "DD-PBE0": 5.3, "r²SCAN's_slowest_and_fastest_cells": [3.6, 3.9]}, "400 °C": {"r²SCAN": 7.9, "r²SCAN+rVV10": 7.7, "PBEsol": 7.8, "HSE06": 8.7, "DD-PBE0": 8.7, "r²SCAN's_slowest_and_fastest_cells": [7.8, 8.0]}}, "by_cell": {"cell 1": {"search": "222 pulls and 21 bands met 41 sites and 12 converged saddles, in 4,480 force calls, of which the last 3,642 gained little or nothing.", "barrier_eV": {"r²SCAN": 0.7, "r²SCAN+rVV10": 0.71, "PBEsol": 0.74, "HSE06": 0.57, "DD-PBE0": 0.53, "RPA on r²SCAN's orbitals, at Γ only, with a screening cutoff of 400 eV": 0.6}, "r²SCAN": {"lowest_site": {"film's_bonds_changed": "none", "neighbours_Å": "O 1.83, O 1.85", "guest's_Bader_charge_e": 0.73, "cell's_moment_μB": 0, "highest_filled_level": {"over_the_film's_valence_edge_eV": 0.92, "share_on_the_guest": 0.86}, "film's_strain_energy_eV": 0.6, "atoms_within_3.6_Å_of_the_guest_xyz": "O 1.64 -0.30 -0.77; O -1.55 0.63 0.79; O 1.57 2.11 1.09; O -0.50 2.85 -0.24; Si -1.87 2.21 0.30; Si -2.03 -0.18 2.17; Si 2.88 -0.82 0.24; Si 1.82 -0.05 -2.45; O -0.73 -0.36 3.10; O -0.57 -3.07 0.73; O 3.03 0.11 1.54; O 0.54 0.31 -3.35; Si 0.99 3.32 0.18; O -2.59 -1.59 1.70; O 0.34 -3.07 -1.73; O 2.63 -2.32 0.70"}, "highest_top": {"distance_from_the_lowest_site_Å": 2.0, "film's_bonds_changed_since_then": "none", "neighbours_Å": "O 2.02, O 2.27, O 2.32", "guest's_Bader_charge_e": 0.77, "cell's_moment_μB": 0, "highest_filled_level": {"over_the_film's_valence_edge_eV": 1.12, "share_on_the_guest": 0.9}, "lowest_empty_level": {"over_the_film's_valence_edge_eV": 4.56, "share_on_the_guest": 0.44}, "film's_strain_energy_eV": 0.62, "atoms_within_3.6_Å_of_the_guest_xyz": "O 1.40 -0.09 -1.46; O -1.57 1.55 0.56; O -0.30 0.21 2.29; Si -0.61 1.79 1.89; O -0.05 -1.94 -2.13; O 2.69 -0.65 0.94; O 0.71 2.50 1.34; Si 2.83 -0.40 -0.67; Si 0.73 -0.74 -2.89; Si -2.51 2.08 -0.71; O -1.49 -3.04 0.86; O -0.13 0.49 -3.48; O -1.59 2.52 -1.95"}, "hops": [{"top_eV": 0.7, "neighbours_at_the_top_Å": "O 2.02, O 2.27, O 2.32", "next_site_eV": 0.23, "neighbours_there_Å": "O 1.93, O 1.98, O 2.49", "guest_moves_Å": 5.6, "film's_largest_move_Å": 0.2, "lesser_sites_passed": 4}, {"top_eV": 0.38, "neighbours_at_the_top_Å": "O 2.02, O 2.13, O 2.46", "next_site_eV": 0.09, "neighbours_there_Å": "O 1.88, O 1.91", "guest_moves_Å": 2.3, "film's_largest_move_Å": 0.3}, {"top_eV": 0.56, "neighbours_at_the_top_Å": "O 2.29, O 2.29, O 2.30, O 2.38, O 2.44, O 2.54", "next_site_eV": 0.22, "neighbours_there_Å": "O 2.10, O 2.13, O 2.15, O 2.43", "guest_moves_Å": 2.4, "film's_largest_move_Å": 0.3}, {"top_eV": 0.66, "neighbours_at_the_top_Å": "O 2.16, O 2.23, O 2.29, O 2.56", "next_site_eV": 0.09, "neighbours_there_Å": "O 2.12, O 2.18, O 2.18, O 2.46", "guest_moves_Å": 3.1, "film's_largest_move_Å": 0.3}], "film's_bonds_changed_at_the_end": "none", "lasting_change_in_the_film_eV": 0.0}}, "cell 2": {"search": "205 pulls and 12 bands met 55 sites and 24 converged saddles, in 4,845 force calls, of which the last 3,808 gained little or nothing.", "barrier_eV": {"r²SCAN": 0.67, "r²SCAN+rVV10": 0.7, "PBEsol": 0.66, "HSE06": 0.58, "DD-PBE0": 0.61}, "r²SCAN": {"lowest_site": {"film's_bonds_changed": "none", "neighbours_Å": "O 1.98, O 2.00, O 2.04", "guest's_Bader_charge_e": 0.75, "cell's_moment_μB": 0, "highest_filled_level": {"over_the_film's_valence_edge_eV": 1.82, "share_on_the_guest": 0.88}, "film's_strain_energy_eV": 0.45, "atoms_within_3.6_Å_of_the_guest_xyz": "O 1.50 1.27 -0.19; O -1.18 -0.35 1.57; O -0.10 -1.22 -1.64; O -1.92 1.73 0.32; Si -2.10 1.00 1.75; Si -0.58 -1.57 2.48; O -2.67 -0.75 -1.15; Si 2.85 0.53 -0.83; Si -1.64 -1.83 -1.75; O -0.28 -2.74 1.41; Si 1.22 2.83 0.37; Si 1.03 -0.92 -2.81; O 2.36 -0.45 -2.02; O 0.77 -1.01 3.17; O 1.05 2.67 1.95; O 2.28 -2.67 -0.16; O 3.56 -0.42 0.29"}, "highest_top": {"distance_from_the_lowest_site_Å": 5.4, "film's_bonds_changed_since_then": "none", "neighbours_Å": "O 1.92, O 2.04, O 2.21", "guest's_Bader_charge_e": 0.75, "cell's_moment_μB": 0, "highest_filled_level": {"over_the_film's_valence_edge_eV": 1.22, "share_on_the_guest": 0.88}, "lowest_empty_level": {"over_the_film's_valence_edge_eV": 4.81, "share_on_the_guest": 0.32}, "film's_strain_energy_eV": 0.64, "atoms_within_3.6_Å_of_the_guest_xyz": "O 0.94 0.80 1.47; O -0.84 -1.81 -0.43; O -1.50 0.45 -1.57; O -1.61 0.08 2.05; Si -1.43 -1.16 -1.86; Si -0.19 0.58 2.68; Si 1.87 2.13 1.01; O 1.26 0.27 -3.07; O 0.80 3.25 0.61; O 2.98 1.67 -0.07; Si -1.73 -2.94 0.45; O -0.49 -1.58 -3.07"}, "hops": [{"top_eV": 0.38, "neighbours_at_the_top_Å": "O 1.90, O 2.01, O 2.29", "next_site_eV": 0.15, "neighbours_there_Å": "O 1.93, O 1.97, O 2.48", "guest_moves_Å": 2.2, "film's_largest_move_Å": 0.2}, {"top_eV": 0.53, "neighbours_at_the_top_Å": "O 1.97, O 2.08, O 2.33", "next_site_eV": 0.45, "neighbours_there_Å": "O 1.88, O 1.91", "guest_moves_Å": 2.2, "film's_largest_move_Å": 0.2}, {"top_eV": 0.54, "neighbours_at_the_top_Å": "O 1.96, O 2.08, O 2.44", "next_site_eV": 0.2, "neighbours_there_Å": "O 1.87, O 1.90", "guest_moves_Å": 1.7, "film's_largest_move_Å": 0.2}, {"top_eV": 0.67, "neighbours_at_the_top_Å": "O 1.92, O 2.04, O 2.21", "next_site_eV": 0.36, "neighbours_there_Å": "O 1.87, O 1.88", "guest_moves_Å": 2.8, "film's_largest_move_Å": 0.4, "lesser_sites_passed": 1}, {"top_eV": 0.6, "neighbours_at_the_top_Å": "O 2.06, O 2.11", "next_site_eV": 0.09, "neighbours_there_Å": "O 1.88, O 1.91, O 2.54", "guest_moves_Å": 2.2, "film's_largest_move_Å": 0.2, "lesser_sites_passed": 1}, {"top_eV": 0.63, "neighbours_at_the_top_Å": "O 2.08, O 2.20, O 2.34", "next_site_eV": 0.22, "neighbours_there_Å": "O 1.97, O 1.98, O 2.47", "guest_moves_Å": 3.0, "film's_largest_move_Å": 0.3, "lesser_sites_passed": 2}], "film's_bonds_changed_at_the_end": "none", "lasting_change_in_the_film_eV": 0.0}}}, "run_times": ["further relaxations at one charge, in r²SCAN at the searches' cutoff, in our DFT code, 2 runs (121 atoms): 49 to 63 s each on one H200.", "a stretch of the search for hops, in r²SCAN at the searches' cutoff, in our DFT code, 2 runs (121 atoms): 499 to 531 s each on one H200.", "single points in r²SCAN, with the search for lower states, in our DFT code, 6 runs (120 to 121 atoms): 160 to 1,047 s each on 8 vCPUs (AMD EPYC, Intel Xeon).", "single points in r²SCAN, then r²SCAN+rVV10, then PBEsol, with the search for lower states, in our DFT code, 6 runs (121 atoms): 152 to 237 s each on 8 vCPUs (AMD EPYC, Intel Xeon).", "single points in HSE06, then DD-PBE0, with the search for lower states, in our DFT code, 6 runs (121 atoms): 17 to 23 s each on one H200.", "relaxations of the film with the guest taken out, in r²SCAN at the searches' cutoff, in our DFT code, 2 runs (120 atoms): 112 to 153 s each on 4 vCPUs (AMD EPYC).", "single point with r²SCAN, then the RPA, in our DFT code, 3 runs (121 atoms): 43 to 46 s each on one H200.", "bands that could complete a lower chain, in r²SCAN at the searches' cutoff, in our DFT code (121 atoms): 34 s on one H100."]}